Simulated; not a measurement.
{"formula": "PbTe", "space_group": "Fm-3m", "property": "the electronic and static permittivities, Born charges and optical vibrations at Γ", "method": {"name": "the dielectric response, starting from the crystal as relaxed in HSE06", "program": "our DFT code", "run_in": "HSE06", "as_run": ["Our DFT code calculated the response to a field and the vibrations at Γ by perturbation theory in HSE06, for the relaxed crystal."], "by_quantity": ["birefringence: HSE06, of the electrons alone, at long wavelengths; in size", "refractive index: HSE06, of the electrons alone, at long wavelengths"], "in_general": "Perturbation theory gives the electronic permittivity and, except in most magnets, the Born charges. Where it can't take the ground state's functional, another stands in. Harmonic vibrations give the ions' part. Against measurements, r²SCAN's electronic permittivity was typically 5% off (HSE06's 2%), at worst 31% high or 66% low, and the top frequency 3%. Across 120 crystals, r²SCAN's static permittivity was typically 4% off below 20, and 21% above. Our DFT code gives the electrons' response and force constants. A repeat uses VASP. Our own scripts take slopes where runs give only forces or Berry phases, impose symmetry and sum rules, find the modes, and apply Gonze and Lee's formulas."}, "notes": ["Our DFT code calculated the response to a field and the vibrations at Γ by perturbation theory in HSE06, for the relaxed crystal."], "caution": "Some of these results are doubtful; see the notes after them.", "values": {"electronic_permittivity": 21.74, "static_permittivity": null, "refractive_index": 4.663, "birefringence": 0, "lowest_optical_vibration_at_Γ_in_cm⁻¹": 14, "highest_vibration_at_Γ_without_the_longitudinal_shift_in_cm⁻¹": 14, "highest_vibration_at_Γ_with_the_longitudinal_shift_in_cm⁻¹": 117}, "structure": {"cell": {"a": 6.514}, "sites": [["Pb", "4a", 0, 0, 0], ["Te", "4b", 0.5, 0.5, 0.5]], "relaxed_in": "HSE06", "starting_structure": "a measured one from the Crystallography Open Database"}, "notes_on_the_results": {"notes": ["Electronic permittivity ε∞, with the ions held: 21.74. Well below the gap and above the vibrations, the mean gives a refractive index of 4.663.", "Born charges in e, as means over directions: Pb +5.70, Te −5.70.", "The static permittivity is too unsure to count as a result. A polar vibration, at 14 cm⁻¹, is too near zero to tell whether the crystal would distort, since for such a vibration a real frequency under 20 cm⁻¹ can't be told from an imaginary one. As calculated, the static permittivity would be 1498.", "Optical vibrations at Γ, without the longitudinal shift, in cm⁻¹: 14* (×3). Those marked * are infrared-active. With the field that a long polar wave brings, the highest frequency in any direction is 117 cm⁻¹."], "on_the_method": {"caveats": ["The static permittivity is too unsure to count as a result. A polar vibration, at 14 cm⁻¹, is too near zero to tell whether the crystal would distort, since for such a vibration a real frequency under 20 cm⁻¹ can't be told from an imaginary one."]}}, "run_times": {"this_calculation": ["Our DFT code, HSE06 DFPT Γ-point phonons with their ground state (2 atoms, 7×7×7 k-mesh): 2.9 min on 16 vCPUs (Intel Xeon).", "Our DFT code, HSE06 single point (2 atoms, 5×5×5 k-mesh): 14 s on 16 vCPUs (Intel Xeon).", "Our DFT code, HSE06 DFPT permittivity and Born charges with their ground state (2 atoms, 5×5×5 k-mesh, 10×10×10 non-uniform k-mesh for the field's response in a reduced basis, 3×3×3 k-mesh for the exact exchange in that response): 50 s on 16 vCPUs (Intel Xeon).", "Together these used 63 vCPU-minutes."]}}